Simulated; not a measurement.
{"formula": "ThP", "space_group": "Fm-3m", "property": "phonon-limited electrical resistivity", "method": {"name": "Harmonic phonons and their coupling to the electrons by linear response in PBEsol, with spin–orbit coupling, and then the Boltzmann equation, whose result our own script scales to the converged plasma energy", "program": "dft", "known_error": "In our tests on 16 heavy metals it gave 0.6 to 1.3 times the measured resistivities, and typically 0.85 times."}, "notes": ["The mesh of phonons stands for a supercell 16 Å wide. The electrons' smearing of 0.4 eV, with which the phonons were calculated, can hide a weak charge-density wave. For the sums over the Fermi surface, the phonons and their coupling were interpolated onto a much denser mesh.", "The wire is a square one along an edge of the cubic cell, whose walls scatter every electron diffusely. Wires in other directions may differ: in our two tests on cubic metals, they gave up to 7% more in NiAl, and about twice as much in ReO₃.", "In our tests on 19 superconductors, which were without spin–orbit coupling, λ in PBEsol missed the value inferred from experiment by a factor of 1.4 on average.", "It's in PBEsol since we don't run r²SCAN's linear response with spin–orbit coupling."], "caution": "Some of these results are doubtful; see the notes after them.", "values": {"resistivity_300K_microohm_cm": 12, "resistivity_rise_300K_percent_per_K": 0.37, "resistivity_77K_microohm_cm": 1.9, "resistivity_of_8nm_wire_along_best_of_three_axes_300K_microohm_cm": 21, "current_weighted_mean_free_path_300K_nm": 9.8, "drude_lifetime_300K_fs": 13, "electronic_thermal_conductivity_by_wiedemann_franz_300K_W_per_m_K": 59, "plasma_energy_eV": 5.6, "root_mean_square_fermi_speed_1e6_m_per_s": 0.65, "states_of_both_spins_at_fermi_level_per_eV_per_atom": 0.69, "electron_phonon_coupling_lambda": 0.32, "transport_electron_phonon_coupling": 0.37, "phonon_energy_below_which_half_of_the_transport_coupling_lies_meV": 13, "phonon_energy_below_which_half_of_the_resistivity_at_77K_lies_meV": 12}, "measured": ["Measured: resistivity 34 μΩ cm (rocksalt, 293 K, specimen not of high purity or density)."], "structure": {"cell": {"a": 5.869}, "sites": [["Th", "4a", 0, 0, 0], ["P", "4b", 0.5, 0.5, 0.5]], "relaxed_in": "r²SCAN", "starting_structure": "a measured one from the Crystallography Open Database"}, "ground_state": {"method": "r²SCAN", "program": "dft", "energy_above_hull_meV_per_atom": 0, "magnetic_order": "none"}, "notes_on_the_results": {"notes": ["The values aren't for the structure given, but for the one to which it relaxes again in PBEsol without spin–orbit coupling, where its volume is 3.4% smaller.", "The density of states is averaged over much less than 0.1 eV, and a mean over that range differs from it.", "In μΩ cm, the resistivity is 1207 times the transport coupling, λ_tr, over the square of the plasma energy in eV, times 0.94 for how fully 300 K excites the phonons, and times 0.91 for the rest: the current favours the states that scatter least, and the bands change within kT of the Fermi level. The rise with temperature and the value at 77 K are by Ziman's formula, which at 77 K lay 10 to 80% above the full Boltzmann equation in our tests.", "The mean free path isn't scaled to the converged plasma energy, and its convergence with the mesh for the Fermi surface wasn't checked. With an eighth of the points on the mesh for the Fermi surface, the resistivity comes out within 1%, and the wire's differs by 1%. The full mesh's density of states is within 3% of the converged one. The phonons' own mesh wasn't refined."]}, "run_times": {"this_property": ["PBEsol single point (2 atoms, 6×6×6 k-mesh): 3 s on 4 vCPUs (Intel Xeon Platinum 8375C).", "PBEsol relaxation, 2 runs (2 atoms, 4 steps): 5 s (12×12×12 k-mesh) and 9 s (16×16×16 k-mesh) on 4 vCPUs (Intel Xeon).", "PBEsol+SOC DFPT electron–phonon coupling with its ground state, Boltzmann resistivity and Eliashberg equations (2 atoms, 12×12×12 k-mesh, 4×4×4 q-mesh, 28×28×28 fine k- and q-mesh): 2.3 min on 60 vCPUs (Intel Xeon).", "Together these used 2.3 vCPU-hours."]}}